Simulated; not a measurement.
{"formula": "Ba2Au4ZnIn3", "space_group": "P-4m2", "property": "Bader charges", "method": {"name": "r²SCAN, with Bader's analysis of the density", "program": "our DFT code", "known_error": "In our tests on over 100 crystals, our DFT code's and VASP's mean charges of an element differed by 0.01 e in the median, and by about 0.3 e at most, in perchlorates, where our DFT code's match a calculation with all the electrons."}, "notes": ["Sites are numbered by element in the order of the structure's list, and are given only where an element's atoms differ by 0.05 e or more.", "A Bader charge is not an oxidation state: in a salt it's usually smaller, and in an alloy it also counts how the atoms share the space.", "Our own script averages the atoms' charges, and gives any maximum of the density on a bond between two like atoms of a non-metal or metalloid to those atoms.", "Electrons between the atoms, as in an electride, count as an atom's unless the density has a maximum there.", "The values leave out spin–orbit coupling."], "structure": {"cell": {"a": 4.918, "c": 10.6}, "sites": [["Ba", "2g", 0, 0.5, 0.25], ["Au", "1a", 0, 0, 0], ["Au", "1b", 0.5, 0.5, 0], ["Au", "2g", 0, 0.5, 0.6155], ["Zn", "1c", 0.5, 0.5, 0.5], ["In", "1d", 0, 0, 0.5], ["In", "2g", 0, 0.5, 0.8762]], "relaxed_in": "r²SCAN", "starting_structure": "a calculated one from the Alexandria database"}, "values": {"mean_charges_e": {"Ba": 1.34, "Au": -1.03, "Zn": 0.26, "In": 0.39}, "charges_of_unlike_sites_e": {"Au1": -0.9, "Au2": -0.92, "Au3": -1.14, "In1": 0.35, "In2": 0.41}, "mean_basin_volumes_Å3": {"Ba": 27.3, "Au": 29.2, "Zn": 18.1, "In": 22.2}}, "ground_state": {"method": "r²SCAN", "program": "our DFT code", "energy_above_hull_meV_per_atom": 32, "magnetic_order": "none"}, "run_times": {"this_property": ["Our DFT code, r²SCAN single point with Bader charges (10 atoms, 384 k-points): 46 s on 4 vCPUs (AMD EPYC)."]}}